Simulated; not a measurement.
{"formula": "Zn2NiMn3O8", "space_group": "C2/m", "property": "band gap", "method": {"name": "HSE06, without phonons or spin–orbit coupling", "program": "dft", "known_error": "In our tests on 44 magnetic insulators of 3d metals, HSE06 missed the measured gap, mostly an edge of absorption, by 0.7 eV on average, and was usually too wide."}, "notes": ["The least direct gap is taken within one spin.", "HSE06 can hold up moments and open a false gap in a compound that is really a metal, as many with one d electron or a mixed valence are.", "Coordinates of k are in the reciprocal axes of the conventional cell.", "The remaining notes are on the crystal's structure and ground state.", "r²SCAN+U can choose the wrong magnetic order, or give one to a crystal that really has none."], "structure": {"cell": {"a": 10.063, "b": 5.954, "c": 5.962, "beta": 124.95}, "sites": [["Zn", "4i", 0.3748, 0, 0.6017], ["Ni", "2a", 0, 0, 0], ["Mn", "2c", 0, 0, 0.5], ["Mn", "4e", 0.25, 0.25, 0], ["O", "4i", 0.2305, 0, 0.7182], ["O", "4i", 0.2453, 0, 0.1994], ["O", "8j", 0.0128, 0.2247, 0.7458]], "relaxed_in": "r²SCAN+U (U = 2.4 eV on Ni and 1.7 eV on Mn)", "starting_structure": "a guess, made by putting other elements into another crystal's structure, and relaxing or resizing it with learned potentials"}, "values": {"band_gap_eV": 1.4, "gap_type": "indirect", "valence_top_at": "Γ", "conduction_bottom_at": "zone-boundary point k = (0.5, 0.5, −0.5)", "least_direct_gap_eV": 1.84, "least_direct_gap_at": "zone-boundary point k = (0.5, 0.5, −0.5)", "sizes_of_the_largest_moments_within_atomic_spheres_μB": {"Mn": 3.34, "Ni": 1.68, "O": 0.12}}, "ground_state": {"method": "r²SCAN+U", "program": "dft", "energy_above_hull_meV_per_atom": 15, "band_gap_eV": 0.21, "magnetic_order": "ferrimagnetic"}, "notes_on_the_results": {"notes": ["Both edges belong to the majority spin."]}, "run_times": {"this_property": ["HSE06 single point with band energies, 2 runs (14 atoms, 48 k-points, spin-polarised): 36 s (bands at 4 k-points) and 39 s (bands at 7 k-points) on 16 vCPUs (AMD EPYC)."]}}